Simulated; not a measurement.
{"formula": "Ba7Cr(BO3)6", "space_group": "P-1", "property": "effective masses", "method": {"name": "r²SCAN+U without spin–orbit coupling or phonons, as the bare bands' conductivity masses, averaged over each edge's carriers at 300 K", "program": "The DFT code and BoltzTraP2 26.3.1"}, "notes": ["A carrier's mass is the harmonic mean over directions.", "The distance to the next band is the least at one k-point, among the states within 0.1 eV of the edge.", "A density-of-states mass is that of one band with both spins which would hold as many carriers.", "The moments are held in their order, which a real crystal may have lost at 300 K. Another order, even of nearly the same energy, can halve or double a heavy mass.", "Values are capped at 50 mₑ. A heavier mass is only rough, and the interpolation's noise can make it far too light.", "These masses can depend strongly on the U, and with the same U two codes differed by a quarter in one of our tests. Real carriers in such a crystal may hop as small polarons, which are left out.", "Coordinates of k are in the reciprocal axes of the conventional cell.", "The remaining notes are on the crystal's structure and ground state.", "The crystal's structure is within 0.1 Å of space group R-3.", "r²SCAN+U can choose the wrong magnetic order, or give one to a crystal that really has none.", "With a U, an order of the d orbitals can distort a crystal far more than it really does."], "caution": "Some of these results are doubtful; see the notes after them.", "structure": {"cell": {"a": 8.132, "b": 8.139, "c": 8.207, "alpha": 106.04, "beta": 105.63, "gamma": 105.66}, "sites": [["Ba", "1a", 0, 0, 0], ["Ba", "2i", 0.1707, 0.6593, 0.2667], ["Ba", "2i", 0.2681, 0.172, 0.6627], ["Ba", "2i", 0.3399, 0.729, 0.8281], ["Cr", "1h", 0.5, 0.5, 0.5], ["B", "2i", 0.0664, 0.314, 0.3851], ["B", "2i", 0.3138, 0.3842, 0.0657], ["B", "2i", 0.3817, 0.067, 0.3129], ["O", "2i", 0.002, 0.3106, 0.2119], ["O", "2i", 0.0432, 0.7774, 0.5426], ["O", "2i", 0.2077, 0.0022, 0.3106], ["O", "2i", 0.218, 0.4535, 0.9551], ["O", "2i", 0.2526, 0.4248, 0.4998], ["O", "2i", 0.3105, 0.2086, 0.0009], ["O", "2i", 0.4255, 0.5005, 0.2481], ["O", "2i", 0.4562, 0.96, 0.2212], ["O", "2i", 0.4928, 0.2533, 0.4274]], "relaxed_in": "r²SCAN+U (U = 1 eV on Cr)", "starting_structure": "a guess, made by putting other elements into another crystal's structure, and relaxing or resizing it with learned potentials"}, "values": {"electron_mass_mₑ": "over 50", "electron_masses_by_direction_mₑ": {"at 9° from [1−1−1]": 30, "at 20° from the normal to the bc plane": 43, "at 4° from [01−1]": "over 50"}, "electron_density_of_states_mass_mₑ": 12, "effective_density_of_conduction_states_at_300_K_per_cm3": 1e+21, "conduction_bottom_at": "near k = (0.35, −0.57, 0.41)", "distance_to_the_next_conduction_band_of_its_spin_eV": 2.43, "distance_to_the_conduction_bottom_of_the_other_spin_eV": 1.91, "hole_mass_mₑ": 14, "hole_masses_by_direction_mₑ": {"at 5° from [101]": 8.6, "at 7° from [011]": 16, "at 12° from [110]": 28}, "hole_density_of_states_mass_mₑ": 10, "effective_density_of_valence_states_at_300_K_per_cm3": 8.2e+20, "valence_top_at": "near k = (0.19, 0.14, −0.14)", "distance_to_the_next_valence_band_of_its_spin_eV": 0.0, "distance_to_the_valence_top_of_the_other_spin_eV": 0.03}, "ground_state": {"method": "r²SCAN+U", "program": "dft", "energy_above_hull_meV_per_atom": 19, "magnetic_order": "ferromagnetic", "kind_of_order_is_decided_in_this_method": false}, "notes_on_the_results": {"notes": ["Electrons, whose edge lies at a point near k = (0.35, −0.57, 0.41): 30.4 mₑ at 9° from [1−1−1], 43.2 at 20° from the normal to the bc plane and 250 at 4° from [01−1], with a harmonic mean of 50. Their density-of-states mass, that of one band with both spins which would hold as many carriers as all their valleys do, is 11.7 mₑ. At the edge's own wavevector, the next band of its spin lies 2.52 eV higher. Among the states within 0.1 eV of the edge, that vertical distance falls to about 2.43 eV. The other spin's edge lies about 1.91 eV higher.", "HSE06 puts the conduction bottom at zone-boundary point k = (0.5, −0.5, 0.5), so the electrons' masses may differ from these.", "HSE06 puts the valence top near k = (0.24, 0.21, −0.27), so the holes' masses may differ from these.", "The gap of these bands, 0.60 eV, is well under HSE06's, 1.85, but HSE06 can overstate the gaps of such compounds, so either may be the nearer.", "The remaining notes are on the crystal's structure and ground state.", "The crystal's relaxation began in space group R-3 with 32 atoms in the primitive cell, and didn't keep that symmetry.", "The magnetic order is undecided, since the lowest states are too close to rank with confidence. The spins lie 8.1 Å or more apart and hardly couple, so they would be paramagnetic at all but the lowest temperatures.", "In our tests on oxides of tetravalent or pentavalent Cr, so narrow a gap in r²SCAN with a U was typically a quarter of HSE06's. So it may be several times too narrow, though the only one that we could set against measurement was too wide."], "on_the_method": {"known_error": "We have no test on magnets or on bands as narrow as its electrons' and holes', whose masses depend strongly on the functional and the U, and whose real carriers often hop as small polarons."}}, "run_times": {"this_property": ["r²SCAN+U single point with band energies, 6 runs (32 atoms, 96 k-points, spin-polarised): from 25 s (bands at 2 k-points) to 2.4 min (bands at 320 k-points) on 16 vCPUs (AMD EPYC), summing to 9.0 min.", "BoltzTraP2, band interpolation and Boltzmann transport (32 atoms, 14 bands, 352 irreducible k-points): 7 s on 4 vCPUs (Intel Xeon).", "Together these used 2.4 vCPU-hours."]}}